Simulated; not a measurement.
{"formula": "CuMg2WO6", "space_group": "P2_1/c", "property": "magnetic ground state among collinear orders", "method": {"name": "r²SCAN+U (U = 3 eV on Cu and 3 eV on W)", "program": "dft", "known_error": "It can choose the wrong order, or give one to a crystal that really has none, and on three antiferromagnets of divalent Cu in our tests, r²SCAN with a U made the strongest coupling 1.3 to 1.9 times the measured one. Its competing phases and elements may have used any of our builds. Put on one zero, their energies agreed within 0.13 meV per atom in nine of ten, but about one magnetic run in fifty ended in another state."}, "notes": ["The moments are spins alone, and a site's is that within a sphere whose radius is about 0.4 of its atom's shortest bond.", "A label such as O1 counts that element's sites, in the structure's order.", "The values with spin–orbit coupling rest on a further run, with no atom moved and the spins started along c. All the others leave it out.", "In our tests on ten oxides and oxychlorides of divalent Cu, the gap in r²SCAN with a U missed measured ones by 0.4 eV on average, and was from 1.0 too narrow to 0.4 too wide."], "caution": "Some of these results are doubtful; see the notes after them.", "structure": {"cell": {"a": 4.999, "b": 5.114, "c": 9.562, "beta": 120.17}, "sites": [["Cu", "2a", 0, 0, 0], ["Mg", "4e", 0.2033, 0.0406, 0.7198], ["W", "2d", 0.5, 0, 0.5], ["O", "4e", 0.1455, 0.1908, 0.4628], ["O", "4e", 0.2068, 0.711, 0.3887], ["O", "4e", 0.4473, 0.1214, 0.3003]], "relaxed_in": "r²SCAN+U (U = 3 eV on Cu and 3 eV on W)", "starting_structure": "a calculated one from the Materials Project"}, "values": {"magnetic_order": "antiferromagnetic", "kind_of_order_is_decided_in_this_method": true, "net_moment_μB_per_formula_unit": 0.0, "site_moments_μB": {"Cu": [0.68, -0.68], "O1": [0.04, -0.04], "O2": [0.07, -0.07]}, "with_spin_orbit": {"sizes_of_spin_moments_μB": {"Cu": 0.68}}, "without_it_on_the_same_k_points": {"sizes_of_spin_moments_μB": {"Cu": 0.68}}, "list_of_orders": [{"order": "the ground state's order (spins opposed in all of the Cu–Cu pairs at 5.00 Å, none at 5.11 Å and none at 5.42 Å)", "energy_meV_per_magnetic_atom": -7.3}, {"order": "spins opposed in all of the Cu–Cu pairs at 5.00 Å, none at 5.11 Å and half at 5.42 Å", "energy_meV_per_magnetic_atom": -7.3}, {"order": "spins opposed in all of the Cu–Cu pairs at 5.00 Å, none at 5.11 Å and all at 5.42 Å", "energy_meV_per_magnetic_atom": -7.2}, {"order": "spins opposed in none of the Cu–Cu pairs at 5.00 Å, all at 5.11 Å and half at 5.42 Å", "energy_meV_per_magnetic_atom": -5.7}, {"order": "parallel spins", "energy_meV_per_magnetic_atom": 0}]}, "ground_state": {"method": "r²SCAN+U", "program": "dft", "energy_above_hull_meV_per_atom": 85}, "notes_on_the_results": {"notes": ["By their coarse meshes of k-points, the list's energies can be several meV off.", "Spins are opposed in all of the Cu–Cu pairs at 5.00 Å and in none at 5.11 Å. The spins form alternating (100) layers, 4.3 Å apart.", "This is the lowest state found from nine collinear starts. The list's distances and energies, per Cu, are from rougher runs with fewer k-points, on the structure relaxed from parallel spins. With the full k-points, and relaxed only where that promised a gain, this state lies 7.3 meV per Cu below parallel spins. Relaxing this order promised next to no gain, so its structure is the one to which the parallel start relaxed. The list leaves out further states, from +0.1 up.", "The electrons with a U may settle in several states, and this is the lowest that a search found in this cell."]}}